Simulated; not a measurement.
{"formula": "AlWO4", "space_group": "C2/m", "property": "surface energy and band edges", "of": {"face": "(2 0 -1)", "termination": "O, with O at 0.19 Å and Al at 1.38 Å beneath it as cut"}, "method": {"name": "r²SCAN+U (U = 3 eV on W) on a slab, with HSE06 for the band edges that are marked so", "program": "dft", "known_error": "In our tests on ten faces, ionisation energies were on average 0.4 eV off in HSE06 and 0.8 in r²SCAN, and up to 1.1 and 1.7 too low (MgO), and seven faces' affinities 0.3 and 0.4 eV off on average, and up to 0.9 and 1.2; the surface energy is untested. No slab in those tests had a U."}, "notes": ["The band edges are the crystal's own, and leave out the face's states in the gap.", "The cut breaks 11.1 Al–O (1.89 to 1.91 Å) bonds per nm², for the two new faces together.", "With a U, the d or f electrons at a face may have several states, and no other was sought.", "The slab is bare and stoichiometric. A learned potential (PET-OMat) chose its cut and starting positions, from which r²SCAN+U relaxed it, with its middle held. A reconstruction may have been missed.", "The values leave out spin–orbit coupling.", "The remaining notes are on the crystal's structure and ground state.", "In our tests on oxides, the gap in r²SCAN with a U missed measured ones by 0.5 eV on average, and was about as often too wide as too narrow."], "caution": "Some of these results are doubtful; see the notes after them.", "structure": {"cell": {"a": 9.114, "b": 5.726, "c": 4.562, "beta": 92.34}, "sites": [["Al", "4i", 0.2393, 0, 0.5108], ["W", "4g", 0, 0.2721, 0], ["O", "4i", 0.0973, 0, 0.8007], ["O", "4i", 0.385, 0, 0.2221], ["O", "8j", 0.1506, 0.2544, 0.3027]], "relaxed_in": "r²SCAN+U (U = 3 eV on W)", "starting_structure": "a measured one from the Crystallography Open Database", "slab": {"atoms": 72, "thickness_A": 19.7, "surface_cell": {"a": 5.73, "b": 6.93, "gamma": 114.4}}}, "values": {"surface_energy_J_per_m2": 1.19, "ionisation_energy_eV": 7.44, "electron_affinity_eV": 5.35, "ionisation_energy_hse06_eV": 7.68, "electron_affinity_hse06_eV": 5.35, "gap_at_face_eV": 0.68, "filled_surface_states_above_valence_top_eV": 1.41, "tensile_surface_stress_averaged_over_directions_N_per_m": 2.3, "outer_atoms_move_out_from_slab_middle_A": {"O": -0.15}}, "ground_state": {"method": "r²SCAN+U", "program": "dft", "energy_above_hull_meV_per_atom": 0, "magnetic_order": "none"}, "notes_on_the_results": {"notes": ["The surface energy isn't converged with thickness: a thinner slab gives 0.98 J/m².", "The remaining notes are on the crystal's structure and ground state.", "Two compounds that might be among its lowest competing phases, W₈O₂₁ (from the Materials Project, space group Pbam, with 116 atoms in its primitive cell) and W₂₅O₇₃ (from the Materials Project, space group P2/c, with 196 atoms in its primitive cell), went uncalculated, so the energy above the hull may be too low."]}, "run_times": {"this_property": ["The learned potential PET-OMat, first guess at the structure, which DFT may not use (12 atoms): 12 s on 4 vCPUs (Intel Xeon).", "The learned potential PET-OMat, screening and relaxations of candidate slabs (at most 128 atoms, 12 faces): 8.6 min on 16 vCPUs (AMD EPYC).", "r²SCAN+U relaxation in a fixed cell, 2 runs (cell with vacuum): 2.1 min (48 atoms, 9 k-points, 12 steps) and 7.2 min (72 atoms, 16 k-points, 7 steps) on 16 vCPUs (AMD EPYC).", "r²SCAN+U single point, 3 runs (cell with vacuum): from 25 s (48 atoms, 9 k-points) to 2.3 min (72 atoms, 25 k-points) on 16 vCPUs (AMD EPYC), summing to 3.2 min.", "r²SCAN+U single point (12 atoms, 275 k-points): 9 s on 4 vCPUs (AMD EPYC).", "r²SCAN+U single point with band energies (72 atoms, 25 k-points, bands at 29 k-points, cell with vacuum): 6.9 min on 16 vCPUs (Intel Xeon).", "r²SCAN+U single point with band energies, 2 runs (12 atoms, bands at 1 k-point): 3 s (50 k-points) and 4 s (80 k-points) on 4 vCPUs (AMD EPYC).", "HSE06 single point with band energies (12 atoms, 80 k-points, bands at 5 k-points): 53 s on 16 vCPUs (AMD EPYC).", "HSE06 single point (48 atoms, 9 k-points, cell with vacuum): 12 min on 16 vCPUs (Intel Xeon).", "Together these used 11 vCPU-hours."]}}